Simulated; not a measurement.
{"formula": "K2MoO3(C2O4)·H2O", "space_group": "P2_1/c", "property": "Bader charges", "method": {"name": "r²SCAN+U+rVV10 (U = 2.7 eV on Mo), with Bader's analysis of the density", "program": "our DFT code", "known_error": "In our tests on over 100 crystals, our DFT code's and VASP's mean charges of an element differed by 0.01 e in the median, and by about 0.3 e at most, in perchlorates, where our DFT code's match a calculation with all the electrons."}, "notes": ["Sites are numbered by element in the order of the structure's list, and are given only where an element's atoms differ by 0.05 e or more.", "A Bader charge is not an oxidation state: in a salt it's usually smaller, and in an alloy it also counts how the atoms share the space.", "Our own script averages the atoms' charges, and gives any maximum of the density on a bond between two like atoms of a non-metal or metalloid to those atoms.", "The remaining notes are on the crystal's structure and ground state.", "In our tests on oxides, the gap in r²SCAN with a U missed measured ones by 0.5 eV on average, and was about as often too wide as too narrow."], "values": {"mean_charges_e": {"K": 0.89, "Mo": 2.84, "H": 0.61, "C": 1.74, "O": -1.16}, "charges_of_unlike_sites_e": {"O1": -1.23, "O2": -1.27, "O3": -1.26, "O4": -0.96, "O5": -1.26, "O6": -0.98, "O7": -1.25, "O8": -1.1}, "mean_basin_volumes_Å3": {"K": 19.2, "Mo": 9.0, "H": 2.2, "C": 5.3, "O": 16.8}}, "structure": {"cell": {"a": 8.623, "b": 12.614, "c": 7.374, "beta": 93.75}, "sites": [["K", "4e", 0.0932, 0.1106, 0.1964], ["K", "4e", 0.3658, 0.0143, 0.7237], ["Mo", "4e", 0.4361, 0.2336, 0.4321], ["H", "4e", 0.0018, 0.6215, 0.9216], ["H", "4e", 0.0758, 0.119, 0.7703], ["C", "4e", 0.2112, 0.7456, 0.5634], ["C", "4e", 0.271, 0.6321, 0.526], ["O", "4e", 0.0515, 0.0739, 0.6658], ["O", "4e", 0.0693, 0.7381, 0.0603], ["O", "4e", 0.1774, 0.5595, 0.4937], ["O", "4e", 0.2648, 0.1946, 0.9214], ["O", "4e", 0.317, 0.6853, 0.092], ["O", "4e", 0.3846, 0.1053, 0.3675], ["O", "4e", 0.4185, 0.6236, 0.5257], ["O", "4e", 0.4746, 0.2165, 0.675]], "relaxed_in": "r²SCAN+U+rVV10 (U = 2.7 eV on Mo)", "starting_structure": "a calculated one from the Materials Project"}, "ground_state": {"method": "r²SCAN+U+rVV10", "program": "our DFT code", "energy_above_hull_meV_per_atom": 92, "magnetic_order": "none"}, "run_times": {"this_property": ["Our DFT code, r²SCAN+U+rVV10 single point with Bader charges (60 atoms, 48 k-points): 53 s on 16 vCPUs (AMD EPYC)."]}}